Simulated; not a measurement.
{"formula": "Sn4SeS3", "space_group": "Pmn2_1", "property": "refractive index and optical absorption", "method": {"name": "r²SCAN+rVV10 by independent particles, moved to HSE06's gap, without excitons, local fields, phonons or spin–orbit coupling", "program": "dft", "known_error": "In our tests on 54 crystals with direct gaps over 1.2 eV, it missed the refractive index measured below the gap by 3% on average, while Abbe numbers were about a quarter too high, and absorption near the edge was often only half the measured."}, "notes": ["Local fields would lower the index and the absorption most for light polarised perpendicular to its layers. In our tests on four layered semiconductors, that index less the one within the layers was 0.2 to 0.6 too high, so a large birefringence may be half the real one, and a small one many times too small or of the wrong sign.", "Coordinates of k are in the reciprocal axes of the conventional cell."], "caution": "The crystal's structure or ground state is in some doubt; see the notes after the results.", "values": {"refractive_index_at_long_wavelengths": 3.54, "electronic_permittivity": 12.6, "refractive_index_at_589_nm": 4.55, "refractive_index_at_589_nm_by_polarisation": {"along a": 5.19, "along b": 3.78, "along c": 4.59}, "birefringence_at_long_wavelengths": 0.528, "birefringence_at_589_nm": 1.411, "abbe_number": null, "onset_of_direct_absorption_at_1_per_μm_eV": 0.94, "onset_above_band_gap_eV": 0.17, "onset_of_direct_absorption_at_10_per_μm_eV": 1.88, "direct_absorption_at_589_nm_per_μm": 19, "efficiency_of_an_ideal_solar_cell_0.5_μm_thick_by_direct_absorption_percent": 20.2}, "structure": {"cell": {"a": 11.57, "b": 6.293, "c": 5.887}, "sites": [["Sn", "2a", 0, 0.2325, 0], ["Sn", "2a", 0, 0.7498, 0.479], ["Sn", "4b", 0.2429, 0.2361, 0.4988], ["Se", "2a", 0, 0.807, 0.9533], ["S", "2a", 0, 0.1576, 0.4505], ["S", "4b", 0.2499, 0.1709, 0.9473]], "relaxed_in": "r²SCAN+rVV10", "starting_structure": "a calculated one from the Alexandria database"}, "ground_state": {"method": "r²SCAN+rVV10", "program": "dft", "energy_above_hull_meV_per_atom": 65, "magnetic_order": "none"}, "notes_on_the_results": {"notes": ["Every transition is moved up by 0.26 eV, which makes the least direct gap 0.77 eV, as in HSE06. That is also its band gap.", "The transition across r²SCAN+rVV10's least direct gap, at the zone-boundary point k = (0, 0.5, 0), is weak: its Kane energy 2|p|²/m is 0.05 eV, as a mean over polarisations (0.00 along a, 0.00 along b and 0.14 along c). The first transition at that point whose mean Kane energy is 1 eV or more lies 1.11 eV higher.", "Some polarisation reaches 1 per μm at 0.81 eV, and at 1.70 eV all of them do, a spread of 0.89 eV. By axis, it is first reached at 1.68 eV along a, 0.81 eV along b and 1.70 eV along c.", "Up to 8 eV, the mean ε₂, smoothed by 0.1 eV, has a peak of 18 at 3.4 eV.", "Light of 589 nm lies above the direct gap, so the index there is the real part of a complex one, which we haven't tested and which can change fast with the wavelength. The mean index doesn't rise from 656 nm to 486, where it is 4.45 and 4.16, so it has no Abbe number.", "Sunlight (AM1.5G) offers 56.6 mA/cm² above the band gap of 0.77 eV, of which a film 500 nm thick on a mirror, with no reflection at its front, absorbs 45.6. With only the radiative loss of a perfect absorber with that gap, a film's efficiency would be 20.2%.", "The onsets share the error of HSE06's gap. In our tests on 27 semiconductors to which it gave under 1 eV, HSE06 missed the measured gap by 0.2 eV on average.", "The remaining notes are on the crystal's structure and ground state.", "Another structure of this formula, one from OQMD in space group Pm, lies 61 meV per atom below the crystal.", "In r²SCAN+rVV10, a gap as narrow as this crystal's is often half the real one, or less."]}, "run_times": {"this_property": ["HSE06 single point with band energies (16 atoms, 75 k-points, bands at 5 k-points): 32 s on 32 vCPUs (AMD EPYC).", "r²SCAN+rVV10 single point with independent-particle optics (16 atoms, 72 k-points, 167 bands, k·p interpolation between the k-points): 2.2 min on 4 vCPUs (AMD EPYC).", "r²SCAN+rVV10 single point with independent-particle optics (16 atoms, 72 k-points, 1 k-point for the optics, 25 empty bands): 80 s on 4 vCPUs (AMD EPYC).", "Together these used 31 vCPU-minutes."]}}